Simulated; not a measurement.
{"material": "amorphous Y₀.₇Zr₀.₃O₁.₄₁N₀.₁₆ on Si", "family": "amorphous insulators on silicon, germanium and other cubic channels", "design": {"channel": "Si", "host": "Y", "guest": "Zr", "share": 0.3, "nitrogen": 0.1}, "what": "one periodic stack of amorphous Y₀.₇Zr₀.₃O₁.₄₁N₀.₁₆ and Si(001), with two interfaces", "formula": "Y30Zr13N8O75Si88", "method": "A stack is periodic, with two abrupt interfaces on Si(001), and has no native oxide, interlayer, hydrogen or fixed charge. The insulator has just enough extra anions to take the electrons of the faces' cut bonds. The insulator was melted and quenched between the faces by the learned potential PET-MAD, with every mass set to 25 u, under restraints that keep the channel whole, its back bonds free of anions, the anions apart and the film unpolarised. Then r²SCAN relaxed it for up to about eight steps at one k-point, with the channel's inner planes held, and lined up the two sides by the potentials at their atoms. The insulator's edges are medians over 6 cells of the glass alone, which PET-MAD quenched and r²SCAN relaxed. They are from PBE0 with 1/ε∞ of exact exchange, in one snapshot of PET-MAD's zero-point and 300 K vibrations. The channel's edges are HSE06's at r²SCAN's lattice, with the valence edge raised as spin–orbit coupling raises r²SCAN's. The code is our DFT code, but for the channel's lattice and spin–orbit shift and the glass's ε∞, which are VASP's.", "check_against_measurements": {"summary": "This method failed its check, against internal photoemission from one group on 12 channels and photoemission from seven groups on silicon. Between channels, a change in the insulator's conduction edge over the channel's valence edge was 0.68 eV off (root mean square), where 0.5 was allowed and predicting no change gives 0.70. A change of insulator was 0.69 eV off for electrons, against 0.64, and 0.87 for holes, against 0.92. Without silica, both were about twice as far off as predicting no change. Against internal photoemission, the conduction edges of insulators other than silica lay 0.5 eV too low on silicon, on average, and 0.5 eV too high on germanium. Barriers for holes were 0.7 eV too high on average, and Al₂O₃'s and HfO₂'s on silicon 0.9 to 2.3 eV too high. Nine of the alloy channels weren't compared, SiGe among them. The channel's gap, which the barrier for electrons subtracts, is unchecked, as are the density, the permittivity and the bonds.", "properties": {}}, "caveats": ["The potential feels no long-range field, and it sets where the ions near the interface end up, and so the interface's dipole. Melting eight pairs again in r²SCAN moved their mean barriers by up to 0.7 eV, and the standard errors leave that out.", "A stack has a gap if r²SCAN gives it over 0.3 eV at its one k-point. The others are averaged in, and the mean is unsound if they are the majority.", "By our own rule, a cell is partly crystallised if its cations' strongest Bragg peak is over half a perfect crystal's. Glassy ones have 0.15 to 0.4 of it, and some lie between.", "The hybrid's gaps of these glasses can miss those of real films by about 2 eV either way. Silica's is 9.9 eV against a measured 8.9 (Afanas'ev and Stesmans, 2000)."], "against_photoemission": "This very pair wasn't compared. In the check's Y₂O₃ on Si, the insulator's conduction edge over the channel's valence edge is 0.13 eV below the median of 2 series of measurements (whose values span 0.4 eV), and the barrier for holes is 0.14 eV below the median of 2 series of measurements (whose values span 0.8 eV). Nitrogen moves the valence edge, and this design may miss by another amount.", "this_stack": {"electron_barrier_ev": 1.649, "hole_barrier_ev": 2.073, "r2scan_gap_at_one_k_point_ev": 0.308}, "mean_of_all_stacks": {"electron_barrier_ev": 1.477, "hole_barrier_ev": 2.247, "percent_with_a_gap": 100.0}, "partly_crystallised": false, "strongest_bragg_peak_of_the_cations": 0.475, "mean_atom_of_the_channel_faces": {"bonds_to_insulator_anions": 1.875, "bonds_to_insulator_cations": 0.0, "bonds_along_the_face": 0.125, "share_with_under_four_bonds": 0.0}, "largest_force_left_ev_angstrom": 0.072, "quench_ps": 13.8, "structure_from_learned_potential": {"lattice_angstrom": [[10.88, 0.0, 0.0], [0.0, 10.88, 0.0], [0.0, 0.0, 30.582]], "sites_fractional": [["Si", 0.0355, 0.0164, 0.4467], ["Si", 0.2341, 0.2416, 0.4464], ["Si", 0.0445, 0.5539, 0.4418], ["Si", 0.216, 0.6998, 0.4398], ["Si", 0.5202, 0.0523, 0.4435], ["Si", 0.7464, 0.2412, 0.4461], ["Si", 0.5346, 0.5048, 0.445], ["Si", 0.7344, 0.7243, 0.4534], ["Si", 0.1226, 0.3814, 0.4019], ["Si", 0.3732, 0.1381, 0.3967], ["Si", 0.1368, 0.8744, 0.4002], ["Si", 0.3813, 0.6125, 0.4017], ["Si", 0.6408, 0.3745, 0.3977], ["Si", 0.883, 0.1213, 0.4027], ["Si", 0.6275, 0.8808, 0.4091], ["Si", 0.8791, 0.6379, 0.4024], ["Si", 0.9992, 0.2522, 0.3572], ["Si", 0.255, 0.0019, 0.3549], ["Si", 0.0029, 0.7573, 0.3559], ["Si", 0.252, 0.4974, 0.3557], ["Si", 0.5053, 0.2572, 0.3545], ["Si", 0.7514, 0.998, 0.3588], ["Si", 0.5022, 0.7538, 0.3599], ["Si", 0.7591, 0.5081, 0.3559], ["Si", 0.125, 0.125, 0.3113], ["Si", 0.375, 0.375, 0.3113], ["Si", 0.125, 0.625, 0.3113], ["Si", 0.375, 0.875, 0.3113], ["Si", 0.625, 0.125, 0.3113], ["Si", 0.875, 0.375, 0.3113], ["Si", 0.625, 0.625, 0.3113], ["Si", 0.875, 0.875, 0.3113], ["Si", 0.0, 0.0, 0.2668], ["Si", 0.25, 0.25, 0.2668], ["Si", 0.0, 0.5, 0.2668], ["Si", 0.25, 0.75, 0.2668], ["Si", 0.5, 0.0, 0.2668], ["Si", 0.75, 0.25, 0.2668], ["Si", 0.5, 0.5, 0.2668], ["Si", 0.75, 0.75, 0.2668], ["Si", 0.125, 0.375, 0.2223], ["Si", 0.375, 0.125, 0.2223], ["Si", 0.125, 0.875, 0.2223], ["Si", 0.375, 0.625, 0.2223], ["Si", 0.625, 0.375, 0.2223], ["Si", 0.875, 0.125, 0.2223], ["Si", 0.625, 0.875, 0.2223], ["Si", 0.875, 0.625, 0.2223], ["Si", 0.0, 0.25, 0.1779], ["Si", 0.25, 0.0, 0.1779], ["Si", 0.0, 0.75, 0.1779], ["Si", 0.25, 0.5, 0.1779], ["Si", 0.5, 0.25, 0.1779], ["Si", 0.75, 0.0, 0.1779], ["Si", 0.5, 0.75, 0.1779], ["Si", 0.75, 0.5, 0.1779], ["Si", 0.125, 0.125, 0.1334], ["Si", 0.375, 0.375, 0.1334], ["Si", 0.125, 0.625, 0.1334], ["Si", 0.375, 0.875, 0.1334], ["Si", 0.625, 0.125, 0.1334], ["Si", 0.875, 0.375, 0.1334], ["Si", 0.625, 0.625, 0.1334], ["Si", 0.875, 0.875, 0.1334], ["Si", 0.0006, 0.9948, 0.0847], ["Si", 0.2463, 0.2518, 0.0898], ["Si", 0.9942, 0.5005, 0.0875], ["Si", 0.2467, 0.7548, 0.0867], ["Si", 0.4974, 0.0014, 0.0865], ["Si", 0.741, 0.2563, 0.088], ["Si", 0.4963, 0.5022, 0.0904], ["Si", 0.7531, 0.7469, 0.0852], ["Si", 0.1193, 0.373, 0.045], ["Si", 0.3682, 0.1329, 0.0429], ["Si", 0.1237, 0.8588, 0.0333], ["Si", 0.3726, 0.6238, 0.046], ["Si", 0.6012, 0.3726, 0.0429], ["Si", 0.8624, 0.1279, 0.045], ["Si", 0.617, 0.8694, 0.0416], ["Si", 0.8765, 0.6149, 0.0359], ["Si", 1.0, 0.2366, 0.0005], ["Si", 0.2238, 0.0346, 0.9986], ["Si", 0.0457, 0.678, 0.9838], ["Si", 0.2566, 0.49, 0.0031], ["Si", 0.4493, 0.2808, 0.9925], ["Si", 0.7631, 0.9805, 0.0017], ["Si", 0.5014, 0.7289, 0.9964], ["Si", 0.7015, 0.5138, 0.9985], ["O", 0.0296, 0.549, 0.495], ["O", 0.2578, 0.9677, 0.5569], ["O", 0.941, 0.7741, 0.7057], ["O", 0.5221, 0.329, 0.6488], ["O", 0.3516, 0.751, 0.8621], ["Y", 0.9651, 0.043, 0.6254], ["O", 0.2922, 0.292, 0.7031], ["O", 0.9567, 0.418, 0.5685], ["O", 0.1104, 0.6339, 0.5781], ["O", 0.9461, 0.1162, 0.6934], ["O", 0.7259, 0.9984, 0.8655], ["Y", 0.0695, 0.4626, 0.625], ["N", 0.9967, 0.9388, 0.491], ["O", 0.8253, 0.3039, 0.788], ["Y", 0.124, 0.8342, 0.5346], ["O", 0.527, 0.8291, 0.6832], ["Zr", 0.4814, 0.2498, 0.5116], ["Y", 0.323, 0.3033, 0.6308], ["Y", 0.8336, 0.9453, 0.534], ["O", 0.5295, 0.5825, 0.6783], ["Y", 0.5749, 0.6228, 0.5356], ["O", 0.7609, 0.2895, 0.6271], ["O", 0.1738, 0.2918, 0.8846], ["O", 0.8741, 0.8902, 0.9875], ["O", 0.0952, 0.9793, 0.76], ["O", 0.9157, 0.4992, 0.8506], ["O", 0.2628, 0.7624, 0.6577], ["O", 0.8672, 0.9969, 0.7938], ["Y", 0.5293, 0.0109, 0.7212], ["Zr", 0.0987, 0.1506, 0.9146], ["O", 0.4656, 0.9602, 0.8864], ["O", 0.0085, 0.1437, 0.8523], ["Zr", 0.8212, 0.3051, 0.555], ["Y", 0.2082, 0.8321, 0.7281], ["O", 0.4364, 0.7741, 0.9509], ["O", 0.6847, 0.8686, 0.7492], ["Y", 0.5625, 0.7114, 0.7411], ["O", 0.9638, 0.8074, 0.8415], ["O", 0.4943, 0.4432, 0.4929], ["Y", 0.7016, 0.5093, 0.6356], ["O", 0.2003, 0.3661, 0.5783], ["O", 0.7315, 0.5025, 0.5619], ["O", 0.0654, 0.9629, 0.9026], ["Y", 0.2394, 0.4681, 0.9076], ["Zr", 0.1602, 0.4261, 0.7254], ["O", 0.6172, 0.2292, 0.8658], ["O", 0.7439, 0.7479, 0.8927], ["O", 0.6645, 0.5222, 0.8687], ["O", 0.7821, 0.9502, 0.6513], ["Zr", 0.3997, 0.6532, 0.6341], ["Y", 0.3273, 0.6082, 0.8113], ["Y", 0.3022, 0.9676, 0.6369], ["Y", 0.7588, 0.8313, 0.8191], ["Y", 0.8313, 0.5717, 0.9086], ["O", 0.6315, 0.9846, 0.5706], ["Y", 0.7159, 0.1355, 0.8054], ["O", 0.9749, 0.7065, 0.9367], ["O", 0.2993, 0.4978, 0.652], ["O", 0.6073, 0.626, 0.9779], ["Y", 0.737, 0.4826, 0.8026], ["O", 0.2408, 0.961, 0.8386], ["N", 0.96, 0.856, 0.5811], ["Y", 0.1475, 0.1336, 0.712], ["O", 0.1806, 0.1426, 0.6253], ["O", 0.1593, 0.5285, 0.8428], ["O", 0.5216, 0.0514, 0.6485], ["Y", 0.2073, 0.1721, 0.5486], ["N", 0.6166, 0.165, 0.462], ["O", 0.0887, 0.583, 0.6888], ["O", 0.3875, 0.7983, 0.7651], ["Y", 0.8568, 0.952, 0.722], ["Y", 0.8751, 0.8865, 0.9179], ["Y", 0.0469, 0.7528, 0.6399], ["O", 0.7286, 0.444, 0.9516], ["O", 0.6361, 0.2632, 0.5505], ["Y", 0.5384, 0.6939, 0.8891], ["O", 0.1189, 0.2768, 0.7656], ["Zr", 0.916, 0.5959, 0.7147], ["N", 0.632, 0.6133, 0.4605], ["O", 0.8345, 0.6545, 0.7808], ["O", 0.975, 0.2598, 0.9477], ["Zr", 0.0188, 0.6374, 0.8154], ["O", 0.4341, 0.0527, 0.489], ["N", 0.3526, 0.3934, 0.9708], ["O", 0.7879, 0.7503, 0.5038], ["O", 0.5588, 0.5177, 0.7701], ["O", 0.8189, 0.3012, 0.4873], ["N", 0.2899, 0.296, 0.494], ["Zr", 0.4194, 0.9075, 0.8208], ["O", 0.629, 0.6947, 0.6068], ["Zr", 0.0488, 0.9765, 0.824], ["O", 0.1036, 0.9351, 0.6644], ["Zr", 0.6241, 0.8737, 0.6292], ["O", 0.5113, 0.8028, 0.5125], ["Y", 0.271, 0.8794, 0.9083], ["O", 0.4164, 0.5105, 0.8778], ["O", 0.0329, 0.3457, 0.6821], ["Y", 0.8336, 0.2753, 0.7069], ["O", 0.4342, 0.8423, 0.6016], ["O", 0.1358, 0.129, 0.4611], ["O", 0.101, 0.1232, 0.9898], ["O", 0.3978, 0.583, 0.5715], ["O", 0.8971, 0.1334, 0.564], ["Y", 0.9034, 0.6112, 0.5518], ["Y", 0.5607, 0.3865, 0.9056], ["O", 0.5201, 0.0408, 0.7941], ["Zr", 0.5891, 0.1914, 0.611], ["O", 0.5198, 0.2186, 0.9495], ["Y", 0.4605, 0.4258, 0.7145], ["O", 0.8929, 0.5928, 0.6373], ["O", 0.5654, 0.7672, 0.8223], ["O", 0.0127, 0.5014, 0.7649], ["O", 0.7716, 0.476, 0.7068], ["O", 0.3094, 0.5141, 0.7488], ["O", 0.3175, 0.0071, 0.7085], ["O", 0.2392, 0.7061, 0.4931], ["N", 0.4159, 0.1855, 0.572], ["O", 0.2654, 0.0493, 0.9463], ["Y", 0.0284, 0.3321, 0.8239], ["O", 0.7123, 0.0244, 0.9532], ["Y", 0.2346, 0.5154, 0.5323], ["Zr", 0.4575, 0.9394, 0.5444], ["Zr", 0.5972, 0.077, 0.9046], ["O", 0.1568, 0.7149, 0.7847], ["O", 0.6951, 0.1377, 0.7305], ["N", 0.1619, 0.5766, 0.9681]]}, "structure_after_r2scan": {"lattice_angstrom": [[10.88, 0.0, 0.0], [0.0, 10.88, 0.0], [0.0, 0.0, 30.582]], "sites_fractional": [["Si", 0.0376, 0.0172, 0.4488], ["Si", 0.2348, 0.2417, 0.4484], ["Si", 0.0467, 0.5542, 0.4432], ["Si", 0.2173, 0.6983, 0.4409], ["Si", 0.5211, 0.0521, 0.4456], ["Si", 0.7464, 0.2403, 0.4483], ["Si", 0.5324, 0.5065, 0.4473], ["Si", 0.7354, 0.7241, 0.4552], ["Si", 0.1239, 0.381, 0.4027], ["Si", 0.3739, 0.1377, 0.3981], ["Si", 0.137, 0.8737, 0.4009], ["Si", 0.3822, 0.6149, 0.4013], ["Si", 0.6386, 0.374, 0.399], ["Si", 0.8832, 0.1214, 0.4034], ["Si", 0.6278, 0.8804, 0.4095], ["Si", 0.8798, 0.6357, 0.403], ["Si", 1.0, 0.2522, 0.358], ["Si", 0.255, 0.002, 0.356], ["Si", 0.0024, 0.7566, 0.3565], ["Si", 0.2523, 0.4975, 0.3562], ["Si", 0.5046, 0.2566, 0.3552], ["Si", 0.7514, 0.9986, 0.3594], ["Si", 0.504, 0.7541, 0.3602], ["Si", 0.7579, 0.5068, 0.3571], ["Si", 0.125, 0.125, 0.3113], ["Si", 0.375, 0.375, 0.3113], ["Si", 0.125, 0.625, 0.3113], ["Si", 0.375, 0.875, 0.3113], ["Si", 0.625, 0.125, 0.3113], ["Si", 0.875, 0.375, 0.3113], ["Si", 0.625, 0.625, 0.3113], ["Si", 0.875, 0.875, 0.3113], ["Si", 0.0, 0.0, 0.2668], ["Si", 0.25, 0.25, 0.2668], ["Si", 0.0, 0.5, 0.2668], ["Si", 0.25, 0.75, 0.2668], ["Si", 0.5, 0.0, 0.2668], ["Si", 0.75, 0.25, 0.2668], ["Si", 0.5, 0.5, 0.2668], ["Si", 0.75, 0.75, 0.2668], ["Si", 0.125, 0.375, 0.2223], ["Si", 0.375, 0.125, 0.2223], ["Si", 0.125, 0.875, 0.2223], ["Si", 0.375, 0.625, 0.2223], ["Si", 0.625, 0.375, 0.2223], ["Si", 0.875, 0.125, 0.2223], ["Si", 0.625, 0.875, 0.2223], ["Si", 0.875, 0.625, 0.2223], ["Si", 0.0, 0.25, 0.1779], ["Si", 0.25, 0.0, 0.1779], ["Si", 0.0, 0.75, 0.1779], ["Si", 0.25, 0.5, 0.1779], ["Si", 0.5, 0.25, 0.1779], ["Si", 0.75, 0.0, 0.1779], ["Si", 0.5, 0.75, 0.1779], ["Si", 0.75, 0.5, 0.1779], ["Si", 0.125, 0.125, 0.1334], ["Si", 0.375, 0.375, 0.1334], ["Si", 0.125, 0.625, 0.1334], ["Si", 0.375, 0.875, 0.1334], ["Si", 0.625, 0.125, 0.1334], ["Si", 0.875, 0.375, 0.1334], ["Si", 0.625, 0.625, 0.1334], ["Si", 0.875, 0.875, 0.1334], ["Si", 0.0014, 0.9947, 0.0852], ["Si", 0.2465, 0.251, 0.09], ["Si", 0.9935, 0.5005, 0.0883], ["Si", 0.2465, 0.755, 0.0875], ["Si", 0.498, 0.0016, 0.0875], ["Si", 0.7411, 0.2564, 0.0886], ["Si", 0.4975, 0.5013, 0.0909], ["Si", 0.7529, 0.747, 0.0859], ["Si", 0.1176, 0.3722, 0.0461], ["Si", 0.3712, 0.1324, 0.0437], ["Si", 0.1234, 0.858, 0.0334], ["Si", 0.3718, 0.6232, 0.0476], ["Si", 0.6026, 0.3712, 0.0434], ["Si", 0.8621, 0.1272, 0.0463], ["Si", 0.6161, 0.8692, 0.0429], ["Si", 0.8762, 0.6161, 0.0368], ["Si", 0.0009, 0.2335, 0.0022], ["Si", 0.2263, 0.0337, 0.0003], ["Si", 0.0451, 0.6783, 0.9863], ["Si", 0.2552, 0.4895, 0.0054], ["Si", 0.4499, 0.2815, 0.9937], ["Si", 0.7635, 0.9791, 0.0037], ["Si", 0.501, 0.7275, 0.9987], ["Si", 0.7036, 0.5142, 0.0002], ["O", 0.0328, 0.5491, 0.4966], ["O", 0.2583, 0.9649, 0.5587], ["O", 0.9405, 0.7713, 0.7071], ["O", 0.5249, 0.327, 0.65], ["O", 0.3544, 0.7493, 0.8642], ["Y", 0.9659, 0.0432, 0.6274], ["O", 0.2954, 0.29, 0.7043], ["O", 0.9567, 0.4166, 0.5702], ["O", 0.1115, 0.6319, 0.58], ["O", 0.9494, 0.1152, 0.6953], ["O", 0.73, 0.996, 0.868], ["Y", 0.0714, 0.4617, 0.6256], ["N", 0.0009, 0.9412, 0.4937], ["O", 0.8301, 0.3013, 0.79], ["Y", 0.1258, 0.8308, 0.5357], ["O", 0.5336, 0.8283, 0.6853], ["Zr", 0.4805, 0.2491, 0.5129], ["Y", 0.3258, 0.3019, 0.6323], ["Y", 0.8364, 0.9448, 0.5358], ["O", 0.5324, 0.5824, 0.6804], ["Y", 0.5755, 0.6233, 0.5379], ["O", 0.7627, 0.2855, 0.6285], ["O", 0.1748, 0.2946, 0.8874], ["O", 0.8759, 0.8901, 0.9899], ["O", 0.0975, 0.9778, 0.7616], ["O", 0.9191, 0.4979, 0.8515], ["O", 0.2667, 0.7614, 0.66], ["O", 0.8708, 0.9942, 0.7962], ["Y", 0.5336, 0.009, 0.723], ["Zr", 0.1022, 0.1497, 0.916], ["O", 0.467, 0.9597, 0.8883], ["O", 0.0164, 0.1421, 0.8532], ["Zr", 0.8212, 0.3042, 0.5565], ["Y", 0.2121, 0.8314, 0.7298], ["O", 0.4363, 0.772, 0.9532], ["O", 0.6875, 0.8692, 0.7519], ["Y", 0.5675, 0.7097, 0.7431], ["O", 0.9659, 0.8048, 0.844], ["O", 0.4898, 0.4476, 0.4951], ["Y", 0.702, 0.5071, 0.6373], ["O", 0.2028, 0.3651, 0.5802], ["O", 0.7334, 0.504, 0.5639], ["O", 0.067, 0.9625, 0.9046], ["Y", 0.2413, 0.4705, 0.9094], ["Zr", 0.1631, 0.426, 0.7255], ["O", 0.6222, 0.2269, 0.8672], ["O", 0.7458, 0.7462, 0.8952], ["O", 0.6691, 0.5216, 0.8698], ["O", 0.7835, 0.9493, 0.6538], ["Zr", 0.4041, 0.6536, 0.6359], ["Y", 0.3304, 0.608, 0.8125], ["Y", 0.3028, 0.9662, 0.639], ["Y", 0.7614, 0.8296, 0.821], ["Y", 0.8358, 0.5709, 0.9097], ["O", 0.6329, 0.99, 0.5731], ["Y", 0.7206, 0.1333, 0.8072], ["O", 0.9755, 0.7068, 0.9392], ["O", 0.3048, 0.4957, 0.6557], ["O", 0.6073, 0.6252, 0.9812], ["Y", 0.7403, 0.4806, 0.8032], ["O", 0.2436, 0.9582, 0.8407], ["N", 0.961, 0.854, 0.5825], ["Y", 0.1509, 0.1334, 0.714], ["O", 0.1839, 0.1409, 0.6267], ["O", 0.162, 0.5311, 0.845], ["O", 0.5232, 0.051, 0.6504], ["Y", 0.2063, 0.1688, 0.5507], ["N", 0.619, 0.1619, 0.4648], ["O", 0.0914, 0.5828, 0.6896], ["O", 0.3916, 0.7953, 0.7672], ["Y", 0.861, 0.9506, 0.7241], ["Y", 0.8773, 0.8854, 0.9197], ["Y", 0.048, 0.7517, 0.6415], ["O", 0.731, 0.4463, 0.953], ["O", 0.634, 0.2697, 0.5522], ["Y", 0.5414, 0.6915, 0.891], ["O", 0.1229, 0.2775, 0.7664], ["Zr", 0.9177, 0.5931, 0.7153], ["N", 0.6317, 0.6141, 0.4617], ["O", 0.8358, 0.6532, 0.7823], ["O", 0.9743, 0.2546, 0.9496], ["Zr", 0.0211, 0.6364, 0.8161], ["O", 0.4339, 0.0517, 0.4907], ["N", 0.3511, 0.3933, 0.9739], ["O", 0.7898, 0.7493, 0.5052], ["O", 0.5595, 0.5171, 0.7723], ["O", 0.8201, 0.3013, 0.4888], ["N", 0.2897, 0.296, 0.4963], ["Zr", 0.4225, 0.9064, 0.8226], ["O", 0.6269, 0.6937, 0.6091], ["Zr", 0.0521, 0.9733, 0.8257], ["O", 0.1041, 0.9336, 0.6663], ["Zr", 0.6258, 0.8744, 0.6307], ["O", 0.5166, 0.805, 0.5157], ["Y", 0.2735, 0.8772, 0.91], ["O", 0.4201, 0.5098, 0.8806], ["O", 0.0349, 0.3446, 0.6827], ["Y", 0.8345, 0.2728, 0.7076], ["O", 0.4367, 0.8439, 0.6038], ["O", 0.1363, 0.1298, 0.4627], ["O", 0.1055, 0.1244, 0.9925], ["O", 0.3991, 0.5813, 0.5739], ["O", 0.8983, 0.1329, 0.5656], ["Y", 0.9056, 0.6102, 0.5529], ["Y", 0.5659, 0.3847, 0.9061], ["O", 0.523, 0.0397, 0.7963], ["Zr", 0.5914, 0.1886, 0.6118], ["O", 0.5201, 0.2199, 0.9506], ["Y", 0.4606, 0.4252, 0.7155], ["O", 0.8931, 0.59, 0.6396], ["O", 0.5678, 0.767, 0.8249], ["O", 0.0159, 0.5008, 0.7658], ["O", 0.7719, 0.4733, 0.7091], ["O", 0.3102, 0.5106, 0.7513], ["O", 0.32, 0.005, 0.7105], ["O", 0.2425, 0.7042, 0.494], ["N", 0.4172, 0.1803, 0.5731], ["O", 0.2678, 0.0482, 0.9481], ["Y", 0.0312, 0.3313, 0.8245], ["O", 0.7115, 0.0229, 0.9554], ["Y", 0.24, 0.511, 0.5327], ["Zr", 0.4581, 0.9416, 0.5467], ["Zr", 0.5996, 0.0754, 0.9059], ["O", 0.1599, 0.7162, 0.7867], ["O", 0.699, 0.1359, 0.7329], ["N", 0.1602, 0.5763, 0.9711]]}, "definitions": "The barrier for holes is the channel's valence edge less the insulator's, and that for electrons is the insulator's conduction edge less the channel's. By our own rule, the glass's valence edge passes over one filled level for every 20 anions, which in oxides usually puts it 0.2 to 0.7 eV under the highest, and with nitrogen can put it further. Its conduction edge passes over up to as many empty levels that are spread over fewer than ten atoms.", "run_times": ["r²SCAN and HSE06 on the channel's crystal in our DFT code (8 atoms): 26 s on 16 vCPUs (Intel Xeon).", "melt, quench and vibrations of the glass with PET-MAD, 6 runs (103 atoms): 880 to 2,681 s each on 4 vCPUs (AMD EPYC, Intel Xeon).", "r²SCAN relaxation of the glass in our DFT code, 6 runs (103 atoms): 172 to 468 s each on 16 vCPUs (AMD EPYC, Intel Xeon).", "levels of the glass in our DFT code, once with HSE06 and twice with dielectric-dependent PBE0, 6 runs (103 atoms): 331 to 553 s each on 16 vCPUs (AMD EPYC, Intel Xeon).", "melt and quench of the insulator on the channel with PET-MAD, 10 runs (214 atoms): 528 to 1,082 s each on 16 vCPUs (AMD EPYC, Intel Xeon).", "r²SCAN relaxation of the stack in our DFT code, 10 runs (214 atoms): 134 to 259 s each on 16 vCPUs (AMD EPYC, Intel Xeon)."]}